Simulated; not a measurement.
{"formula": "Hf4GeC2", "space_group": "Cmcm", "property": "optical response and colour of a metal", "method": {"name": "r²SCAN", "program": "dft", "known_error": "In our tests on 21 metals, its reflectance near 633 nm missed the measured one by 4 percentage points in the median, but by 19 to 28 in copper, TiN and AuAl₂, and in an earlier test by 38 in VN."}, "notes": ["The spectrum is that of independent particles, without local fields or spin–orbit coupling. The free electrons' damping isn't calculated, but taken as 0.1 eV. The transitions between bands are smeared by 0.1 eV, and their lifetimes, which would smooth peaks and dips, are left out.", "A reflectance is a flat surface's at normal incidence, and the colour is that of its mirror reflection in daylight. They and ε are means over polarisations. The film is free-standing and has that mean ε, and the sunlight is AM1.5G. The sphere is far smaller than the wavelength, and a value for a range is a mean over photon energy.", "The lowest plasmon is taken as the first energy at which ε₁ rises through zero with an ε₂ under 2, or under 5 if that zero is sharp. The strongest peak of energy loss can lie far higher. Over 8 eV ε₁ often grazes zero, so the plasmon can be many eV wide, and another zero could have counted. Its energy hasn't been tested against measurement."], "values": {"unscreened_plasma_energy_of_free_electrons_eV": 3.52, "least_unscreened_plasma_energy_over_polarisations_eV": 2.79, "polarisation_of_plasmon_and_onset": "along a", "lowest_plasmon_eV": 19.72, "interband_onset_eV": null, "reflectance_percent": {"450 nm": 42, "550 nm": 41, "633 nm": 42, "650 nm": 42}, "permittivity_at_633_nm": {"ε1": 5.1, "ε2": 12}, "interband_ε2": {"0.5 eV": 44, "0.75 eV": 23, "1 eV": 21, "1.25 eV": 23, "1.5 eV": 18, "2 eV": 12, "3 eV": 13, "5 eV": 9.8}, "colour_CIELAB": {"L*": 70, "a*": 0, "b*": -1, "C*": 1}, "sunlight_absorbed_by_an_opaque_piece_percent": 51, "daylight_through_a_10_nm_film_percent": 33, "width_of_hyperbolic_range_eV": 0.0, "absorption_of_a_small_sphere_in_water_um2_per_um3": {"400 to 700 nm": 13, "700 to 1350 nm": 6.7}, "mean_interband_ε2_from_800_to_2500_nm": 24}, "structure": {"cell": {"a": 3.397, "b": 11.133, "c": 11.566}, "sites": [["Hf", "4a", 0, 0, 0], ["Hf", "4c", 0, 0.4245, 0.25], ["Hf", "8f", 0, 0.2628, 0.6081], ["Ge", "4c", 0, 0.1082, 0.25], ["C", "8f", 0, 0.3643, 0.061]], "relaxed_in": "r²SCAN", "starting_structure": "a calculated one from the Alexandria database"}, "ground_state": {"method": "r²SCAN", "program": "dft", "energy_above_hull_meV_per_atom": 43, "magnetic_order": "none"}, "notes_on_the_results": {"notes": ["The free electrons' plasma energy is 3.52 eV (4.3 along a, 3.3 along b and 2.8 along c). The plasmon is given for light polarised along a, where the crystal conducts best. That polarisation's ε₁ first rises through zero at 0.98 eV, but with an ε₂ of 22 that is too damped to count as a plasmon. The lowest zero that is sharp, or has little loss, is the plasmon at 19.72 eV.", "For light polarised along a, the ε₂ of the transitions between bands is already over 1 at 0.3 eV, the lowest energy that is looked at, so no onset is given. A clear window, in which it stays under 1 just above the plasmon, is looked for only where the plasmon lies under 5 eV.", "At 633 nm, depending on the polarisation, it reflects 45% along a, 42% along b and 38% along c, a contrast of 6 points by the unrounded values.", "The absorption of a small sphere of it in water has no strong, clear peak between 0.5 and 5 eV, but rises to 46 μm² per μm³ by 5 eV. The sphere's plasmon needs ε₁ near −3.5 and a small ε₂.", "From 6.67 eV to 8 eV, the highest that is looked at, ε₁ is negative for one polarisation and positive for another, and that is the widest of several such stretches. But to count as hyperbolic it has to be larger in size than ε₂ in both, and no such range is 0.05 eV wide. Within that stretch it comes nearest at 6.87 eV, where ε is 0.11 + 7.4i along a, −0.78 + 7.5i along b and 0.83 + 7.9i along c."]}, "run_times": {"this_property": ["r²SCAN single point with independent-particle optics (14 atoms, 324 k-points, 234 bands, k·p interpolation between the k-points): 3.3 min on 4 vCPUs (AMD EPYC)."]}}